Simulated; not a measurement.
{"formula": "Dy2Ru3Ga9", "space_group": "Cmcm", "property": "electric field gradients and quadrupole couplings", "method": {"name": "r²SCAN", "program": "our DFT code", "known_error": "In our tests on 74 crystals, 83 quadrupole couplings of various elements lay typically 10% from the measured ones, and within 25% four times in five, though small ones can be far off."}, "notes": ["The gradients are for atoms at rest. Vzz is the tensor's principal value of largest size. A coupling is the size of eQVzz/h, for the isotope's tabulated quadrupole moment Q (Stone, IAEA, INDC(NDS)-0833, 2021). A site's number counts its element's sites in the structure's order.", "In our tests on five metals of lanthanides with 4f in the core, each relaxed in both codes, our DFT code's and VASP's gradients at atoms other than the lanthanide and Pt differed by up to a quarter, and small ones and their asymmetries by more.", "Any hyperfine field from the 4f moments of Dy is left out.", "The remaining notes are on the crystal's structure and ground state.", "Dy is calculated as trivalent, with its 4f electrons held in the core, so their moment and levels are left out. Its PAW file is pslibrary's, regenerated with an added f projector that was set by agreement with VASP."], "caution": "Some of these results are doubtful; see the notes after them.", "values": {"sites": {"Dy": {"Vzz_1e21_V_per_m2": null}, "Ru1": {"Vzz_1e21_V_per_m2": -2.62, "asymmetry": 0.31, "isotope": "101Ru", "quadrupole_coupling_size_MHz": 29.1, "highest_NQR_line_MHz": 8.58}, "Ru2": {"Vzz_1e21_V_per_m2": -1.59, "asymmetry": 0.28, "isotope": "101Ru", "quadrupole_coupling_size_MHz": 17.7, "highest_NQR_line_MHz": 5.22}, "Ga1": {"Vzz_1e21_V_per_m2": -5.08, "asymmetry": 0.89, "Vzz_axis": "along c", "isotope": "69Ga", "quadrupole_coupling_size_MHz": 21.0, "highest_NQR_line_MHz": 11.8}, "Ga2": {"Vzz_1e21_V_per_m2": 10.5, "asymmetry": 0.06, "Vzz_axis": "at 68° to its shortest bond (to Ru)", "isotope": "69Ga", "quadrupole_coupling_size_MHz": 43.6, "highest_NQR_line_MHz": 21.8}, "Ga3": {"Vzz_1e21_V_per_m2": -5.22, "asymmetry": 0.92, "Vzz_axis": "along c", "isotope": "69Ga", "quadrupole_coupling_size_MHz": 21.6, "highest_NQR_line_MHz": 12.2}, "Ga4": {"Vzz_1e21_V_per_m2": 7.46, "asymmetry": 0.44, "Vzz_axis": "at 64° to its shortest bond (to Ru)", "isotope": "69Ga", "quadrupole_coupling_size_MHz": 30.9, "highest_NQR_line_MHz": 15.9}}}, "structure": {"cell": {"a": 12.746, "b": 7.498, "c": 9.663}, "sites": [["Dy", "8g", 0.1617, 0.1635, 0.25], ["Ru", "4a", 0, 0, 0], ["Ru", "8e", 0.3232, 0, 0], ["Ga", "4c", 0, 0.8665, 0.25], ["Ga", "8f", 0, 0.3397, 0.0626], ["Ga", "8g", 0.1072, 0.5538, 0.25], ["Ga", "16h", 0.1632, 0.1744, 0.5758]], "relaxed_in": "r²SCAN", "starting_structure": "a calculated one from the Materials Project"}, "ground_state": {"method": "r²SCAN", "program": "our DFT code", "energy_above_hull_meV_per_atom": 0, "magnetic_order_without_4f_moments": "none"}, "notes_on_the_results": {"notes": ["In 10²¹ V/m², Vzz comes out as −1.81 (asymmetry 0.96) at Dy. That isn't given as a value, since the 4f electrons are frozen as a round shell, which leaves out their own gradient.", "By Löwdin's projections, Ga2's p orbital along the axis of Vzz holds 0.55 electrons, and the two across it 0.76 each on average; Ga3's p orbital along the axis of Vzz holds 0.75 electrons, and the two across it 0.70 each on average; Ga4's p orbital along the axis of Vzz holds 0.64 electrons, and the two across it 0.75 each on average. These counts move charge from anions to cations, so they compare only between sites with like neighbours, and to about 0.03 electron. In our tests such counts followed large changes of a gradient, but not always those of about 10%.", "At Ru1 and Ru2, a coarser mesh of k-points may change the gradient by up to a quarter, or by 0.04 × 10²¹ V/m² where it is small.", "Where the asymmetry is near 1, Vzz's sign and axis say little."]}, "run_times": {"this_property": ["Our DFT code, r²SCAN single point with electric field gradients, 2 runs (28 atoms): 26 s (144 k-points) and 38 s (240 k-points) on 16 vCPUs (AMD EPYC).", "Our DFT code, r²SCAN single point (28 atoms, 192 k-points): 45 s on 16 vCPUs (AMD EPYC).", "Together these used 29 vCPU-minutes."]}}